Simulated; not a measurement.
{"material": "Hf0.5Zr0.5O2 with Ce on 6.25% of the cation sites, as a (111) film at -2% biaxial strain", "wanted": "its permittivity, stiffness and piezoelectric constants", "series": ["Hf0.5Zr0.5O2 with 2 X on cation sites, in a cell of 32 formula units, as a (111) film at -2% strain: the element X changes", "Hf0.5Zr0.5O2 with 2 Ce on cation sites, in a cell of 32 formula units, as a (111) film: the strain changes", "Fluorite oxides with 2 Ce on cation sites, in a cell of 32 formula units, as a (111) film at -2% strain: the host changes", "Hf0.5Zr0.5O2 with n Ce on cation sites, in a cell of 32 formula units, as a (111) film at -2% strain: the number n changes"], "method": "Plane-wave PAW DFT in our DFT code, at 0 K, in a neutral periodic cell of 32 formula units, Hf15Zr15Ce2O64, with a smooth cutoff centred at 570 eV (510 in HSE06). Structures were searched with the learned potential PET-MAD, and relaxed on the forces of r²SCAN+rVV10. The cations are in one fixed quasi-random arrangement. The search for the tetragonal phase leans against forms in which Hf and Zr lose their eighth bond, so such a form can lie lower. The film is a bulk cell with no surfaces, whose plane is held at this strain from the same composition's stress-free polar phase (positive is tensile). It can stretch and shear out of that plane. The other phases are clamped to that plane, each in the lowest of the orientations that fit it best. One that wasn't found may last in an orientation that fits less well. Values in r²SCAN, PBEsol and LDA are each relaxed again in that functional, on its own lattice. Gaps are between the last filled and the first empty level on four k-points that include Γ, after a search for lower electronic states, and HSE06's are on the r²SCAN+rVV10 structures. Optical permittivities and Born charges are by perturbation theory, on k-points that our DFT code refines. The ions' harmonic response, the stiffness and the Berry phases are by finite differences on the k-point (¼, ¼, ¼).", "definitions": "Permittivities are relative and at fixed strain, stiffnesses are at fixed field, and piezoelectric constants are the proper ones. All are those of one domain, with no part from moving walls, hopping defects or a change of phase. Axes 1, 2 and 3 are x, y and z, which lie along or near each cell's a, b and c. In the polar phase a is the long axis, and c points along the polarisation as counted from the fluorite structure. The tetragonal phase has a cell like the fluorite's, and its fourfold axis is that of its largest shift, which is usually a. d33f is along the normal of the film, with the plane across it clamped. A mean is a third of the trace. Stiffnesses are the slopes of the stress in the strained state, and C13 is that of σ3. The effective polar frequency is that at which one vibration with all the Born charges' strength would give the ions' part of the permittivity. The shifts are means along axis 3, for a field or a strain along it, and linearity is tested only there. Coordinations are Hoppe's effective ones.", "known_errors": ["Mean errors of r²SCAN+rVV10 against measurements at room temperature, with marks that were set beforehand: monoclinic and polar fluorites' static permittivity, 17% on 4 values (mark 25%); bulk yttria-stabilised zirconia's static permittivity, 21% on 4 values (mark 20%) and 44% on 1 change with doping, which misses; doped tetragonal and cubic films' static permittivity, 41% on 6 values (mark 25%), which misses; yttria-stabilised zirconia's optical permittivity, 9% on 1 value (mark 10%).", "For HfO2 and its alloys alone, the sizes were off by these amounts: static permittivity −31 to +145% (8 values).", "For ZrO2 and its alloys alone, the sizes were off by these amounts: static permittivity −11 to +27% (6 values); optical permittivity +9% (1 value).", "Laboratories differ by up to about half on these permittivities. Stiffnesses, piezoelectric constants, strained films and uncompensated vacancies weren't checked against measurements.", "Against denser k-meshes, in one or two doped cells, the semilocal permittivities, stiffnesses and e33 moved by 0.2% at most, and the shears' e by under 2%, but the one k-point splits tetragonal HfO2's two equal principal values by up to 6%.", "In 16 polar cells VASP, along our DFT code's patterns of shifts, differed on average by 2.9% in the ions' part of ε33, 3.7% in e33 and 0.6% in C33.", "In 3 doped hafnias, the standard deviation between two or three quasi-random arrangements was 0 to 2% in the monoclinic phase's mean static permittivity, 1 to 5% in the polar one's, 18 to 39% in the tetragonal one's and 7 to 43% in e33.", "In 5 doped zirconias, the standard deviation between two or three quasi-random arrangements was 0 to 1% in the monoclinic phase's mean static permittivity, 1 to 10% in the polar one's, 2 to 7% in the tetragonal one's and 3 to 32% in e33."], "doubts": ["Some of these results are doubtful; see the notes after them."], "phases": {"polar orthorhombic (Pca2₁)": {"mean_static_permittivity": {"r²SCAN+rVV10": 23.1, "r²SCAN": 23.8, "PBEsol": 24.5, "LDA": 23.3}, "static_permittivity_normal_to_the_film": {"r²SCAN+rVV10": 24.5, "r²SCAN": 25.4, "PBEsol": 26.0, "LDA": 24.4}, "static_permittivity_11_22_33": {"r²SCAN+rVV10": [20.0, 24.3, 25.0], "r²SCAN": [20.5, 25.2, 25.6], "PBEsol": [21.3, 26.3, 26.0], "LDA": [20.2, 24.8, 24.8]}, "mean_optical_permittivity": {"r²SCAN+rVV10": 5.04, "r²SCAN": 5.02, "PBEsol": 5.5, "LDA": 5.51}, "e33_C_per_m2": {"r²SCAN+rVV10": -1.99, "r²SCAN": -1.73, "PBEsol": -1.88, "LDA": -2.17}, "e31_C_per_m2": {"r²SCAN+rVV10": -1.22, "r²SCAN": -1.39, "PBEsol": -1.14, "LDA": -0.93}, "e32_C_per_m2": {"r²SCAN+rVV10": -1.74, "r²SCAN": -1.69, "PBEsol": -1.66, "LDA": -1.65}, "e15_C_per_m2": {"r²SCAN+rVV10": -0.11, "r²SCAN": -0.15, "PBEsol": -0.1, "LDA": -0.04}, "e24_C_per_m2": {"r²SCAN+rVV10": 0.74, "r²SCAN": 0.75, "PBEsol": 0.79, "LDA": 0.81}, "d33f_pm_per_V": {"r²SCAN+rVV10": -3.81, "r²SCAN": -4.18, "PBEsol": -3.77, "LDA": -3.32}, "C11_C22_C33_GPa": {"r²SCAN+rVV10": [423, 410, 389], "r²SCAN": [405, 411, 398], "PBEsol": [406, 396, 378], "LDA": [438, 414, 385]}, "C23_C13_C12_GPa": {"r²SCAN+rVV10": [143, 139, 179], "r²SCAN": [143, 133, 169], "PBEsol": [141, 139, 174], "LDA": [149, 155, 194]}, "C44_C55_C66_GPa": {"r²SCAN+rVV10": [92, 97, 134], "r²SCAN": [90, 90, 129], "PBEsol": [85, 89, 126], "LDA": [89, 98, 136]}, "gap_eV": {"r²SCAN+rVV10": 2.46, "r²SCAN": 2.41, "PBEsol": 2.16, "LDA": 2.23, "HSE06": 4.09}, "lattice_constants_A": {"r²SCAN+rVV10": [5.217, 5.038, 5.066], "r²SCAN": [5.232, 5.05, 5.082], "PBEsol": [5.208, 5.033, 5.061], "LDA": [5.162, 4.997, 5.019]}, "what_explains_them_in_r²SCAN+rVV10": {"angles_deg": [88.3, 88.6, 88.6], "volume_per_cation_site_A3": 33.25, "density_g_per_cm3": 8.349, "by_element": {"Ce": {"coordination": 6.7, "bond_A": 2.251, "bader_charge_e": 2.41, "mean_born_charge_e": 5.54, "shift_against_O_pm_per_MV_per_cm": 1.03, "shift_against_O_pm_per_percent_of_strain": -1.95}, "Hf": {"coordination": 6.8, "bond_A": 2.121, "bader_charge_e": 2.73, "mean_born_charge_e": 5.28, "shift_against_O_pm_per_MV_per_cm": 0.78, "shift_against_O_pm_per_percent_of_strain": -1.29}, "Zr": {"coordination": 6.8, "bond_A": 2.134, "bader_charge_e": 2.69, "mean_born_charge_e": 5.37, "shift_against_O_pm_per_MV_per_cm": 0.81, "shift_against_O_pm_per_percent_of_strain": -1.34}, "O": {"coordination": 3.4, "bond_A": 2.131, "bader_charge_e": -1.34, "mean_born_charge_e": -2.67}}, "mean_stress_in_the_plane_GPa": -8.1, "anions'_mean_polar_shift_A": 0.288, "effective_polar_frequency_per_cm": 313, "ions'_part_of_the_permittivity_33": {"linear": 20.0, "between fields of ±1 MV/cm": 20.0}, "with_the_ions_clamped": {"e33_C_per_m2": 0.65, "C33_GPa": 454}, "ions'_part_of_e33_C_per_m2": {"linear": -2.64, "between strains of ±0.5%": -2.64}}}, "tetragonal (P4₂/nmc)": {"orientation": "It has its fourfold axis at about 55° to the film's normal.", "mean_static_permittivity": {"r²SCAN+rVV10": 26.0, "r²SCAN": 26.8, "PBEsol": 26.9, "LDA": 27.7}, "static_permittivity_normal_to_the_film": {"r²SCAN+rVV10": 24.3, "r²SCAN": 24.4, "PBEsol": 24.6, "LDA": 28.6}, "static_permittivity's_principal_values": {"r²SCAN+rVV10": [17.2, 28.7, 32.3], "r²SCAN": [17.2, 29.2, 34.1], "PBEsol": [18.1, 29.2, 33.3], "LDA": [18.1, 31.1, 34.0]}, "mean_optical_permittivity": {"r²SCAN+rVV10": 4.93, "r²SCAN": 4.89, "PBEsol": 5.35, "LDA": 5.4}, "gap_eV": {"r²SCAN+rVV10": 2.51, "r²SCAN": 2.45, "PBEsol": 2.2, "LDA": 2.3, "HSE06": 4.05}, "lattice_constants_A": {"r²SCAN+rVV10": [5.288, 5.129, 5.136], "r²SCAN": [5.321, 5.146, 5.154], "PBEsol": [5.287, 5.131, 5.139], "LDA": [5.206, 5.078, 5.084]}, "share_of_Hf_and_Zr_with_eight_bonds_of_those_that_vacancies_allow": {"r²SCAN+rVV10": 0.07, "r²SCAN": 0.07, "PBEsol": 0.03, "LDA": 0.2}, "what_explains_them_in_r²SCAN+rVV10": {"angles_deg": [86.6, 87.1, 86.9], "volume_per_cation_site_A3": 34.67, "density_g_per_cm3": 8.007, "by_element": {"Ce": {"coordination": 7.1, "bond_A": 2.29, "bader_charge_e": 2.42, "mean_born_charge_e": 5.41, "shift_against_O_pm_per_MV_per_cm": 0.91}, "Hf": {"coordination": 6.3, "bond_A": 2.123, "bader_charge_e": 2.72, "mean_born_charge_e": 5.16, "shift_against_O_pm_per_MV_per_cm": 1.03}, "Zr": {"coordination": 6.2, "bond_A": 2.134, "bader_charge_e": 2.69, "mean_born_charge_e": 5.27, "shift_against_O_pm_per_MV_per_cm": 1.11}, "O": {"coordination": 3.2, "bond_A": 2.138, "bader_charge_e": -1.34, "mean_born_charge_e": -2.61}}, "mean_stress_in_the_plane_GPa": 1.9, "anions'_mean_tetragonal_shift_along_a_b_c_A": [0.33, 0.0, 0.02], "effective_polar_frequency_per_cm": 277, "ions'_part_of_the_permittivity_33": {"linear": 24.9, "between fields of ±1 MV/cm": 25.0}}}, "monoclinic (P2₁/c)": {"not_found": "It distorted past our own limits for counting it as that phase. It ended 0.26 Å rms from the pure monoclinic phase, with 0 atoms over 0.7 Å from its sites, and 47% of the way to the tetragonal phase."}}, "changes": {"from": "Hf0.5Zr0.5O2 with Ce on 6.25% of the cation sites, as a (111) film at 0% biaxial strain", "the polar phase's static permittivity normal to the film": {"r²SCAN+rVV10": 0.2, "r²SCAN": 0.3, "PBEsol": 0.3, "LDA": 0.2, "methods_agree_on_the_sign": "too close to tell"}, "the polar phase's e33, in C/m²": {"r²SCAN+rVV10": -0.43, "r²SCAN": -0.34, "PBEsol": -0.42, "LDA": -0.52, "methods_agree_on_the_sign": "yes"}, "the polar phase's d33 with its plane clamped, in pm/V": {"r²SCAN+rVV10": -1.17, "r²SCAN": -1.27, "PBEsol": -1.28, "LDA": -1.2, "methods_agree_on_the_sign": "yes"}, "the tetragonal phase's static permittivity normal to the film, with its fourfold axis at about 55° to the film's normal": {"r²SCAN+rVV10": -41.7, "r²SCAN": -64.1, "PBEsol": -41.3, "LDA": -17.9, "methods_agree_on_the_sign": "yes"}}, "r²SCAN+rVV10_structure_of_the_polar_phase": {"cell_A": [[10.432, 0.143, 0.152], [0.102, 10.074, 0.152], [0.102, 0.143, 10.13]], "fractional_positions": {"Ce": "0.9913 0.0015 0.9928; 0.7581 0.4957 0.7442", "Hf": "0.9851 0.9909 0.4998; 0.0174 0.7579 0.2503; 0.9875 0.4914 0.4955; 0.0164 0.2604 0.7482; 0.7331 0.7605 0.4977; 0.7324 0.2552 0.4967; 0.5146 0.7595 0.7536; 0.5159 0.7580 0.2509; 0.4847 0.4933 0.0015; 0.4846 0.4904 0.4999; 0.5139 0.2549 0.7515; 0.2659 0.9883 0.2506; 0.2359 0.7559 0.0004; 0.2335 0.7581 0.4997; 0.2350 0.2628 0.0030", "Zr": "0.0168 0.7560 0.7490; 0.9869 0.4914 0.0020; 0.0167 0.2596 0.2557; 0.7614 0.9892 0.7454; 0.7663 0.9881 0.2521; 0.7341 0.7624 0.0048; 0.7654 0.4909 0.2495; 0.7320 0.2612 0.0009; 0.4838 0.9938 0.0017; 0.4840 0.9904 0.5002; 0.5155 0.2575 0.2515; 0.2649 0.9880 0.7501; 0.2660 0.4890 0.7493; 0.2665 0.4912 0.2516; 0.2346 0.2566 0.4999", "O": "0.8660 0.8532 0.8715; 0.8818 0.8501 0.6219; 0.8711 0.8519 0.3762; 0.8789 0.8484 0.1288; 0.9389 0.5875 0.8191; 0.8230 0.5908 0.5521; 0.9386 0.5842 0.3102; 0.8146 0.5866 0.0643; 0.8748 0.3447 0.8779; 0.8842 0.3497 0.6188; 0.8676 0.3546 0.3763; 0.8826 0.3546 0.1270; 0.9284 0.0874 0.7955; 0.8122 0.0825 0.5582; 0.9355 0.0856 0.3159; 0.8106 0.0912 0.0727; 0.6147 0.8974 0.8748; 0.6303 0.8890 0.6246; 0.6172 0.8917 0.3751; 0.6309 0.8962 0.1274; 0.6814 0.6702 0.8276; 0.5739 0.6493 0.5789; 0.6855 0.6623 0.3195; 0.5649 0.6592 0.0727; 0.6088 0.3866 0.8779; 0.6264 0.3833 0.6194; 0.6176 0.3936 0.3735; 0.6318 0.3960 0.1249; 0.6822 0.1594 0.8186; 0.5648 0.1538 0.5708; 0.6839 0.1598 0.3201; 0.5627 0.1607 0.0696; 0.3693 0.8523 0.8759; 0.3821 0.8491 0.6242; 0.3681 0.8522 0.3750; 0.3839 0.8529 0.1250; 0.4363 0.5866 0.8192; 0.3191 0.5884 0.5677; 0.4357 0.5882 0.3195; 0.3178 0.5884 0.0701; 0.3669 0.3524 0.8744; 0.3825 0.3511 0.6239; 0.3698 0.3547 0.3757; 0.3828 0.3537 0.1238; 0.4284 0.0876 0.8170; 0.3151 0.0863 0.5704; 0.4331 0.0857 0.3171; 0.3126 0.0887 0.0702; 0.1234 0.8837 0.8690; 0.1327 0.8932 0.6222; 0.1176 0.8936 0.3741; 0.1403 0.8876 0.1284; 0.1873 0.6560 0.8217; 0.0688 0.6561 0.5688; 0.1851 0.6598 0.3224; 0.0660 0.6616 0.0683; 0.1193 0.3911 0.8743; 0.1326 0.3922 0.6249; 0.1197 0.3933 0.3749; 0.1354 0.3989 0.1263; 0.1733 0.1501 0.8320; 0.0654 0.1585 0.5670; 0.1863 0.1586 0.3210; 0.0683 0.1725 0.0774"}}, "notes_on_the_results": {"doubts": ["In every method the tetragonal cell has distorted with the cell's own period, and only 3 to 20% of the Hf and Zr that could have eight bonds keep them. That can halve its permittivity."]}, "run_times": ["one phase's search with PET-MAD, and its r²SCAN+rVV10 relaxations in our DFT code, 6 runs (96 atoms): 213 to 394 s each on 4 vCPUs (AMD EPYC).", "one phase's r²SCAN+rVV10 relaxations in our DFT code as a clamped film, with starts and steps from PET-MAD, 3 runs (96 atoms): 191 to 212 s each on 8 vCPUs (AMD EPYC).", "r²SCAN+rVV10 relaxations and responses to fields and strains, for 2 phases, in our DFT code (96 atoms): 5,022 s on 16 vCPUs (AMD EPYC 9755).", "the phases relaxed again in r²SCAN, in our DFT code, with steps from PET-MAD (96 atoms): 181 s on 8 vCPUs (AMD EPYC).", "r²SCAN relaxations and responses to fields and strains, for 2 phases, in our DFT code (96 atoms): 3,153 s on 16 vCPUs (AMD EPYC 9755).", "the phases relaxed again in PBEsol, in our DFT code, with steps from PET-MAD (96 atoms): 160 s on 8 vCPUs (Intel Xeon).", "PBEsol relaxations and responses to fields and strains, for 2 phases, in our DFT code (96 atoms): 2,269 s on 16 vCPUs (AMD EPYC 9755).", "the phases relaxed again in LDA, in our DFT code, with steps from PET-MAD (96 atoms): 128 s on 8 vCPUs (AMD EPYC).", "LDA relaxations and responses to fields and strains, for 2 phases, in our DFT code (96 atoms): 1,816 s on 16 vCPUs (AMD EPYC 9755).", "HSE06 single points in our DFT code, with a search for lower electronic states (96 atoms): 855 s on 16 vCPUs (AMD EPYC)."]}